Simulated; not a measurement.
{"formula": "La3Al2RhO9", "space_group": "P-3m1", "property": "electric field gradients and quadrupole couplings", "method": {"name": "r²SCAN", "program": "dft", "known_error": "In our tests on 74 crystals, 83 quadrupole couplings of various elements lay typically 10% from the measured ones, and within 25% four times in five, though small ones can be far off."}, "notes": ["The gradients are for atoms at rest. Vzz is the tensor's principal value of largest size. A coupling is the size of eQVzz/h, for the isotope's tabulated quadrupole moment Q (Stone, IAEA, INDC(NDS)-0833, 2021). A site's number counts its element's sites in the structure's order.", "The remaining notes are on the crystal's structure and ground state.", "In our tests on compounds of Rh, Ir, Pd, Pt or Au with oxygen or a halogen, the gap in r²SCAN was typically 30 to 50% narrower than HSE06's, which may itself be too wide."], "values": {"sites": {"La1": {"Vzz_1e21_V_per_m2": 0.87, "asymmetry": 0.0, "isotope": "139La", "quadrupole_coupling_size_MHz": 4.34, "highest_NQR_line_MHz": 0.931}, "La2": {"Vzz_1e21_V_per_m2": 0.28, "asymmetry": 0.0, "isotope": "139La", "quadrupole_coupling_size_MHz": 1.41, "highest_NQR_line_MHz": 0.303}, "Al": {"Vzz_1e21_V_per_m2": 0.094, "asymmetry": 0.0, "Vzz_axis": "along c", "isotope": "27Al", "quadrupole_coupling_size_MHz": 0.335, "highest_NQR_line_MHz": 0.1}, "Rh": {"Vzz_1e21_V_per_m2": 0.47, "asymmetry": 0.0}, "O1": {"Vzz_1e21_V_per_m2": 1.92, "asymmetry": 0.03, "isotope": "17O", "quadrupole_coupling_size_MHz": 1.19, "highest_NQR_line_MHz": 0.357}, "O2": {"Vzz_1e21_V_per_m2": 7.09, "asymmetry": 0.01, "isotope": "17O", "quadrupole_coupling_size_MHz": 4.39, "highest_NQR_line_MHz": 1.32}}}, "structure": {"cell": {"a": 5.419, "c": 6.669}, "sites": [["La", "1a", 0, 0, 0], ["La", "2d", "1/3", "2/3", 0.3372], ["Al", "2d", "1/3", "2/3", 0.8431], ["Rh", "1b", 0, 0, 0.5], ["O", "3e", 0.5, 0, 0], ["O", "6i", 0.1722, 0.8278, 0.6757]], "relaxed_in": "r²SCAN", "starting_structure": "a calculated one from the Alexandria database"}, "ground_state": {"method": "r²SCAN", "program": "dft", "energy_above_hull_meV_per_atom": 43, "magnetic_order": "none"}, "notes_on_the_results": {"notes": ["By Löwdin's projections, Al's p orbital along the axis of Vzz holds 0.47 electrons, and the two across it 0.47 each on average. These counts move charge from anions to cations, so they compare only between sites with like neighbours, and to about 0.03 electron. In our tests an imbalance of under 0.2 electron followed the gradient poorly."]}, "run_times": {"this_property": ["r²SCAN single point with electric field gradients (15 atoms, 288 k-points): 15 s on 4 vCPUs (AMD EPYC).", "r²SCAN single point (15 atoms, 288 k-points): 19 s on 4 vCPUs (AMD EPYC).", "Together these used 2.3 vCPU-minutes."]}}